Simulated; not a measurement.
{"formula": "BaSn3Te4", "space_group": "Cmmm", "property": "refractive index and optical absorption", "method": {"name": "r²SCAN+rVV10 by independent particles, moved to HSE06's gap, without excitons, local fields, phonons or spin–orbit coupling", "program": "dft", "known_error": "In our tests on 54 crystals with direct gaps over 1.2 eV, it missed the refractive index measured below the gap by 3% on average, while Abbe numbers were about a quarter too high, and absorption near the edge was often only half the measured."}, "notes": ["Coordinates of k are in the reciprocal axes of the conventional cell.", "The remaining notes are on the crystal's structure and ground state.", "The ground state's two gaps alone don't show whether spin–orbit coupling has inverted the bands.", "With spin–orbit coupling a gap in r²SCAN+rVV10 is usually too narrow, unless the bands are inverted, so it needn't be nearer the real one than the gap without."], "caution": "Some of these results are doubtful; see the notes after them.", "values": {"refractive_index_at_long_wavelengths": 4.56, "electronic_permittivity": 20.8, "refractive_index_at_589_nm": 4.87, "refractive_index_at_589_nm_by_polarisation": {"along a": 4.94, "along b": 4.4, "along c": 5.24}, "birefringence_at_long_wavelengths": 0.154, "birefringence_at_589_nm": 0.84, "abbe_number": null, "onset_of_direct_absorption_at_1_per_μm_eV": 0.83, "onset_above_band_gap_eV": 0.21, "onset_of_direct_absorption_at_10_per_μm_eV": 1.29, "direct_absorption_at_589_nm_per_μm": 67, "efficiency_of_an_ideal_solar_cell_0.5_μm_thick_by_direct_absorption_percent": 17.5}, "structure": {"cell": {"a": 9.276, "b": 13.056, "c": 4.595}, "sites": [["Ba", "2a", 0, 0, 0], ["Sn", "2b", 0.5, 0, 0], ["Sn", "4f", 0.25, 0.25, 0.5], ["Te", "4h", 0.2671, 0, 0.5], ["Te", "4i", 0, 0.2589, 0]], "relaxed_in": "r²SCAN+rVV10", "starting_structure": "a calculated one from the Alexandria database"}, "ground_state": {"method": "r²SCAN+rVV10", "program": "dft", "energy_above_hull_meV_per_atom": 63, "magnetic_order": "none"}, "notes_on_the_results": {"notes": ["Every transition is moved up by 0.18 eV, which makes the least direct gap 0.68 eV, as in HSE06. The band gap in HSE06 is 0.62 eV, and without phonons nothing is absorbed between the two.", "The transition across r²SCAN+rVV10's least direct gap, at the zone-boundary point k = (0, 1, 0.5), is allowed: its Kane energy 2|p|²/m is 1.57 eV, as a mean over polarisations (0.00 along a, 0.00 along b and 4.7 along c). Another strong transition lies only 0.11 eV higher, and isn't counted.", "The polarisations' onsets lie close together: their spread, from where one reaches 1 per μm to where all do, is 0.05 eV.", "Up to 8 eV, the mean ε₂, smoothed, has a peak of 33 at 2.0 eV.", "Light of 589 nm lies above the direct gap, so the index there is the real part of a complex one, which we haven't tested and which can change fast with the wavelength. The mean index doesn't rise from 656 nm to 486, where it is 5.84 and 3.65, so it has no Abbe number.", "Sunlight (AM1.5G) offers 61.6 mA/cm² above the band gap of 0.62 eV, of which a film 500 nm thick on a mirror, with no reflection at its front, absorbs 55.4 by direct transitions. With only the radiative loss of a perfect absorber with that gap, a film's efficiency would be 17.5%.", "Spin–orbit coupling, which is left out, narrows the least direct gap by 0.24 eV, and may move the onsets by as much. A solar cell's efficiency could be far from this one.", "The onsets share the error of HSE06's gap. In our tests on 27 semiconductors to which it gave under 1 eV, HSE06 missed the measured gap by 0.2 eV on average.", "The remaining notes are on the crystal's structure and ground state.", "In r²SCAN+rVV10, a gap as narrow as this crystal's is often half the real one, or less."]}, "run_times": {"this_property": ["HSE06 single point with band energies (8 atoms, 54 k-points, bands at 4 k-points): 26 s on 16 vCPUs (AMD EPYC).", "r²SCAN+rVV10 single point with independent-particle optics, 2 runs (8 atoms, 120 k-points): 25 s (1 k-point for the optics, 19 empty bands) and 14 min (53 empty bands) on 4 vCPUs (AMD EPYC).", "Together these used 64 vCPU-minutes."]}}